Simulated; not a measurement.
{"formula": "Hf4IrAg", "space_group": "P4/mmm", "property": "relaxed structure and formation energy", "method": {"name": "r²SCAN", "program": "dft", "known_error": "On alloys and other crystals with few anions or none in our tests, it missed measured formation enthalpies by 0.05 eV per atom and volumes by 1.5% on average. Its competing phases and elements may have used any of our builds. Put on one zero, their energies agreed within 0.13 meV per atom in nine of ten, but about one magnetic run in fifty ended in another state."}, "notes": ["A learned potential took the relaxation's first steps, and DFT finished it. No distortion of lower symmetry was looked for, except any that an order of spins or orbitals brings, so the crystal may be unstable against one.", "The values with spin–orbit coupling rest on a further run, with no atom moved. All the others leave it out.", "The hull is built from a list of measured and predicted phases of these elements, in the same method. Most of those were relaxed by a learned potential and then loosely by DFT, which in a few left the potential's cell as it was.", "In our tests the cohesive energies of 22 transition metals missed by 0.4 eV per atom on average, and a compound carries its elements' errors in proportion.", "The states at the Fermi level are averaged over about 0.1 eV.", "A label such as Hf1 counts that element's sites, in the structure's order.", "The formation energy is relative to hcp Hf, fcc Ir and fcc Ag.", "Our list of phases has no other structure of this formula, so none was compared."], "values": {"formation_energy_eV_per_atom": -0.405, "energy_above_hull_meV_per_atom": 53, "cohesive_energy_eV_per_atom": 6.31, "band_gap_eV": 0.0, "states_at_fermi_level_per_eV_per_atom": 0.51, "unenhanced_sommerfeld_coefficient_mJ_per_K2_per_mol_of_atoms": 1.2, "density_g_per_cm3": 14.3, "volume_Å3_per_atom": 19.63, "magnetic_order": "none", "formation_energy_with_spin_orbit_eV_per_atom": -0.407, "band_gap_with_spin_orbit_eV": 0.0, "states_at_fermi_level_with_spin_orbit_per_eV_per_atom": 0.49, "dimensions_of_bonding": 3, "is_polar": false, "nearest_neighbours_Å": {"Hf–Ir": 2.83, "Hf–Ag": 3.0}, "neighbours": {"Hf1": "4 Ag at 3.00 Å and 8 Hf (4 at 3.05 and 4 at 3.23 Å)", "Hf2": "4 Ir at 2.83 Å and 9 Hf (4 at 3.05, 4 at 3.23 and 1 at 3.34 Å)", "Ir": "8 Hf at 2.83 Å and 4 Ir at 3.23 Å", "Ag": "8 Hf at 3.00 Å and 4 Ag at 3.23 Å [cuboctahedron]"}, "lowest_mixture_of_other_formulas": [{"formula": "Hf2Ag", "space_group": "I4/mmm", "share_of_atoms": 0.5, "formation_energy_eV_per_atom": -0.105, "structure_is_from": "the Materials Project"}, {"formula": "Hf2Ir", "space_group": "Pnma", "share_of_atoms": 0.5, "formation_energy_eV_per_atom": -0.812, "structure_is_from": "OQMD"}], "energy_above_that_mixture_meV_per_atom": 53}, "structure": {"cell": {"a": 3.232, "c": 11.274}, "sites": [["Hf", "2g", 0, 0, 0.3277], ["Hf", "2h", 0.5, 0.5, 0.1479], ["Ir", "1a", 0, 0, 0], ["Ag", "1d", 0.5, 0.5, 0.5]], "relaxed_in": "r²SCAN", "before_relaxation": {"source": "a calculated one, made by putting other elements into a structure from the Materials Project or the Crystallography Open Database and relaxing it with the learned potential PET-OMat", "space_group": "P4/mmm", "cell": {"a": 3.234, "c": 11.398}, "sites": [["Hf", "2g", 0, 0, 0.3268], ["Hf", "2h", 0.5, 0.5, 0.1476], ["Ir", "1a", 0, 0, 0], ["Ag", "1d", 0.5, 0.5, 0.5]]}}, "notes_on_the_results": {"notes": ["No lower state came from starting with parallel or opposed spins."]}, "run_times": {"relaxation_and_ground_state": ["The learned potential PET-MAD, first guess at the structure, which DFT may not use (6 atoms): 14 s on 4 vCPUs (AMD EPYC).", "r²SCAN single point, 10 runs: from 8 s (6 atoms, 256 k-points, light settings) to 43 s (12 atoms, 128 k-points, spin-polarised, light settings) on 4 vCPUs (AMD EPYC), summing to 3.3 min.", "r²SCAN relaxation (6 atoms, 324 k-points, 5 steps): 19 s on 4 vCPUs (AMD EPYC).", "r²SCAN single point with band energies (6 atoms, 392 k-points, bands at 168 k-points): 24 s on 4 vCPUs (AMD EPYC).", "r²SCAN single point with density of states (6 atoms, 243 k-points, 1,944-point k-mesh for the density of states): 15 s on 4 vCPUs (AMD EPYC).", "r²SCAN+SOC single point with density of states (6 atoms, 243 k-points, 1,944-point k-mesh for the density of states): 22 s on 16 vCPUs (AMD EPYC).", "Together these used 24 vCPU-minutes."]}}